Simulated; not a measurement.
{"formula": "TaCo5Ga4", "space_group": "P4/mmm", "property": "magnetic ground state among collinear orders", "method": {"name": "r²SCAN", "program": "dft", "known_error": "On metals of V to Ni other than oxides and halides in our tests, it told rightly whether a magnet has a net moment or is an antiferromagnet in 82 of 96, made strong magnets' net moments 14% too large on average, and gave moments to 13 of 22 that have no magnetic order. Its competing phases and elements may have used any of our builds. Put on one zero, their energies agreed within 0.13 meV per atom in nine of ten, but about one magnetic run in fifty ended in another state."}, "notes": ["The moments are spins alone, and a site's is that within a sphere whose radius is about 0.4 of its atom's shortest bond.", "A label such as Co1 counts that element's sites, in the structure's order.", "The values with spin–orbit coupling rest on a further run, with no atom moved and the spins started along c. All the others leave it out.", "r²SCAN puts the magnetic metals Cr, Fe and Co too low in energy beside many of their compounds, so one that has been made can seem unstable, most of all where that element is among its competing phases.", "Plain r²SCAN's moments in the antiferromagnetic metals that we tested were about right where the measured ones are large, but 1 to 2 μB too high where those are about 2 μB or less. Plain r²SCAN also gives moments, small or large, to many metals that have no magnetic order."], "caution": "Some of these results are doubtful; see the notes after them.", "structure": {"cell": {"a": 2.885, "c": 14.761}, "sites": [["Ta", "1a", 0, 0, 0], ["Co", "1d", 0.5, 0.5, 0.5], ["Co", "2h", 0.5, 0.5, 0.1139], ["Co", "2h", 0.5, 0.5, 0.3096], ["Ga", "2g", 0, 0, 0.211], ["Ga", "2g", 0, 0, 0.4039]], "relaxed_in": "r²SCAN", "starting_structure": "a guess, made by putting other elements into a known structure and scaling its cell"}, "values": {"magnetic_order": "antiferromagnetic", "kind_of_order_is_decided_in_this_method": true, "net_moment_μB_per_formula_unit": 0.0, "site_moments_μB": {"Co1": [0.76, -0.76], "Co2": [1.32, -1.32], "Co3": [0.84, -0.84]}, "with_spin_orbit": {"sizes_of_spin_moments_μB": {"Co": {"from": 0.76, "to": 1.32}}}, "without_it_on_the_same_k_points": {"sizes_of_spin_moments_μB": {"Co": {"from": 0.77, "to": 1.32}}}, "list_of_orders": [{"order": "the ground state's order (spins opposed in all of the Co1–Co3 pairs at 2.77 Å, none of the Co2–Co3 pairs at 2.83 Å, half of the Co1–Co1 pairs at 2.92 Å and all of the Co2–Co2 pairs at 3.19 Å)", "energy_meV_per_magnetic_atom": -3.4}, {"order": "spins opposed in none of the Co1–Co3 pairs at 2.77 Å, none of the Co2–Co3 pairs at 2.83 Å, half of the Co1–Co1 pairs at 2.92 Å and all of the Co2–Co2 pairs at 3.19 Å", "energy_meV_per_magnetic_atom": -2.7}, {"order": "spins opposed in all of the Co1–Co3 pairs at 2.77 Å, none of the Co2–Co3 pairs at 2.83 Å, none of the Co1–Co1 pairs at 2.92 Å and none of the Co2–Co2 pairs at 3.19 Å", "energy_meV_per_magnetic_atom": 0}]}, "ground_state": {"method": "r²SCAN", "program": "dft", "energy_above_hull_meV_per_atom": 64}, "notes_on_the_results": {"notes": ["By their coarse meshes of k-points, the list's energies can be several meV off.", "Spins are opposed in all of the Co1–Co3 pairs at 2.81 Å and in half of the Co1–Co1 pairs at 2.88 Å.", "This is the lowest state found from 30 collinear starts. The list's distances and energies, per Co, are from rougher runs with fewer k-points, on the structure relaxed from parallel spins. With the two compared states relaxed and with the full k-points, this state lies 23 meV per Co below the state that parallel spins led to. Some spins of a parallel start turned over by themselves, so there is no relaxed parallel state to compare with. The list leaves out further states, from +2.0 up.", "In its magnetic order, a distortion strains the crystal by up to 2.2%, which is averaged out in the structure that is given."]}}